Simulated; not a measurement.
{"formula": "TlCoVS3", "space_group": "P2_1/m", "property": "Bader charges", "method": {"name": "r²SCAN, with Bader's analysis of the density", "program": "our DFT code", "known_error": "In our tests on over 100 crystals, our DFT code's and VASP's mean charges of an element differed by 0.01 e in the median, and by about 0.3 e at most, in perchlorates, where our DFT code's match a calculation with all the electrons."}, "notes": ["Sites are numbered by element in the order of the structure's list, and are given only where an element's atoms differ by 0.05 e or more.", "A Bader charge is not an oxidation state: in a salt it's usually smaller, and in an alloy it also counts how the atoms share the space.", "Our own script averages the atoms' charges, and gives any maximum of the density on a bond between two like atoms of a non-metal or metalloid to those atoms.", "The values leave out spin–orbit coupling.", "The remaining notes are on the crystal's structure and ground state.", "r²SCAN's large moments can open a gap in a chalcogenide or pnictide of Fe, Co or Ni that is really a metal, as FeSe is, though a real gap may also be over twice as wide.", "r²SCAN can choose the wrong magnetic order, or give one to a crystal that really has none."], "values": {"mean_charges_e": {"Tl": 0.64, "Co": 0.71, "V": 1.52, "S": -0.95}, "charges_of_unlike_sites_e": {"S1": -0.95, "S2": -0.93, "S3": -0.99}, "mean_basin_volumes_Å3": {"Tl": 30.3, "Co": 11.5, "V": 9.4, "S": 24.1}}, "structure": {"cell": {"a": 7.859, "b": 3.568, "c": 9.551, "beta": 112.79}, "sites": [["Tl", "2e", 0.0208, 0.25, 0.2314], ["Co", "2e", 0.4501, 0.25, 0.8825], ["V", "2e", 0.541, 0.25, 0.3409], ["S", "2e", 0.2464, 0.25, 0.6482], ["S", "2e", 0.3526, 0.25, 0.0769], ["S", "2e", 0.6538, 0.25, 0.6191]], "relaxed_in": "r²SCAN", "starting_structure": "a calculated one from the Alexandria database"}, "ground_state": {"method": "r²SCAN", "program": "our DFT code", "energy_above_hull_meV_per_atom": 28, "magnetic_order": "antiferromagnetic"}, "run_times": {"this_property": ["Our DFT code, r²SCAN single point with Bader charges (24 atoms, 216 k-points, spin-polarised): 2.7 min on 16 vCPUs (Intel Xeon)."]}}